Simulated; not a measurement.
{"property": "capture of carriers at a defect's level", "host": "wurtzite AlN", "formula": "AlN", "space_group": "P6_3mc", "defect": "Zn on a site of Al next to Zr on a site of Al", "symbol": "Zn_Al–Zr_Al", "level": "(+1/0)", "series": ["Capture at the levels of Zn_Al–Zr_Al in wurtzite AlN", "Capture at the (+1/0) level of Zn_Al in wurtzite AlN, alone and with a neighbouring defect", "Capture at the (+1/0) level of Zr_Al in wurtzite AlN, alone and with a neighbouring defect"], "method": "Every value is calculated by DFT, and not measured, in our plane-wave PAW DFT code. Each is under its method's name: the screened hybrid HSE06; DD-r²SCAN, which is r²SCAN with a share of 1/ε∞ = 0.236 of unscreened exact exchange; the middle-range hybrid HISS; or plain r²SCAN, whose gap is too narrow. The cell has 160 sites, on r²SCAN's lattice, with one mean-value k-point and smooth cutoffs centred on 480 eV (HSE06 and HISS) and 510 eV (DD-r²SCAN and r²SCAN). Each charge's start came from a search of many sites, shapes and spins in r²SCAN and HSE06, on an earlier build. HSE06 relaxed those starts. To find two states that a downhill path joins, one charge's structure is then given the other charge and relaxed. Each method relaxed both states at those spins, and followed each along the line through the minima, with closed shells kept unpolarised. Lower electronic states were searched for at both minima's structures, and not at the other points. The points take a looser SCF tolerance than the default, which moved a test's energy by under 0.2 meV. Where the carrier leaves its orbital on the defect, the difference of the two curves is extended as a straight line. Levels have Kumagai and Oba's correction (Phys. Rev. B 89, 195205), and count from that method's own band edges. The ions beyond the cell are added, as a second vibration that a point charge displaces, to the relaxation energies, Huang–Rhys factors, light, barriers and cross-sections. Cross-sections follow Alkauskas, Yan and Van de Walle (Phys. Rev. B 90, 075202), on each method's anharmonic curves. All take HSE06's electron–phonon coupling with the bands within 26 meV of the edge, uncorrected for the cell's charge, and a point charge's Sommerfeld factor at HSE06's harmonic mean mass. That analysis is by our own code. There is no spin–orbit coupling, dispersion term, vibrational entropy or narrowing of the gap by vibrations.", "lab_check": {"result": "This kind missed most of the marks that were set before it was compared with measurements. Only its levels passed. The figures are HSE06's, mostly for Si, Ge and GaN, and no gate oxide or silicon nitride was checked.", "levels": "Passed in HSE06 and DD-r²SCAN, and missed in the other two. 55 of 57 were found, and missed by 0.13 eV on average (10% of the gap), and by up to 0.67. DD-r²SCAN's missed by 0.13, HISS's by 0.18 and r²SCAN's by 0.28. Differences within a host missed by 0.14 eV, which is 90% of their mean size, though those over 0.2 eV had the right sign in 93% of pairs. The only three in oxides (Ga₂O₃ and ZnO) were all about 0.4 eV too shallow (34 to 71% of their depth). HSE06's gaps of GaN and AlN are 8% too narrow, and the other hybrids' 5 to 16% too wide. Oxides' gaps may be further off.", "relaxation_energies": "Missed. 20 were too large by 0.17 eV on average (53% of the measured mean), as an offset and not a factor, and the other hybrids' were larger still. In GaN about 0.07 eV of that comes from how the measured ones are defined. Changes within a host were good to 28%, and those over 0.1 eV had the right sign in 96% of pairs. Ten phonon energies were 37% too low, largely as they leave out the ions beyond the cell.", "light": "Missed. All 16 energies were too low, by 0.45 eV on average (17%; DD-r²SCAN's missed by 12% and HISS's by 11%) and by up to 1.3 in ZnO, though changes over 0.2 eV within a host all had the right sign. Ten widths in GaN were within 11% on average, but their order was unreliable.", "cross_sections": "Missed badly. 30 of 44 got a value. The 16 that release under three times their relaxation energy were off by a median factor of 10, and by up to 10⁵. The other 14 were off by a median factor of about 6,000, and by up to 10¹⁰ or more, nearly all too low, as were all 7 at attractive centres.", "barriers": "Missed. The cross-sections' own had a value for only 11, which missed by 0.02 eV on average, or as much as their size. Of the 16 classical barriers on the curves, 8 were under 0.1 eV, and the rest were 0.12 to 2.3 eV. So a high barrier or a small cross-section here doesn't show that the real capture is slow."}, "known_error": "A random sample, of 69 levels of 25 defects, was repeated in HSE06 in a cell about twice as large, at one k-point. In gaps over 2 eV the levels moved by 0.3% of the gap on average, the relaxation energies by 1.5% of their mean and the barriers by 5% of theirs. In narrower gaps those were 1.3%, 7% and 27%, the last mostly in a few cases. Cross-sections typically moved under twofold, but at worst by over 10⁵ (in Ge). By the later, fuller set of those repeats, about one in nine distances between the minima, and one in seven Huang–Rhys factors, moved by 10% or more. Searching 26 crossings in all coordinates changed their barriers by about 20% of their mean, and lowered 5 by over 0.1 eV. In a small cell, VASP's HSE06 repeated 172 sums of the two relaxation energies to 0.3% of their mean in the wider gaps, and to 0.5% in the narrower. In one more it ended in another electronic state, and was 55% higher. A barrier that rests on an extended curve is rough. Searching 61 defects again, with three times the random moves, found a lower state at 7 of their 183 stable charges (4%).", "definitions": "Q is the mass-weighted distance along the straight line from the higher charge's minimum (x = 0) to the lower's (x = 1). A charge's relaxation energy is its energy at the other's structure above its own minimum. Its phonon energy is from the cell's curvature along Q about that minimum, and its Huang–Rhys factor counts the phonons in its relaxation. A barrier on the curves is the least classical energy at which the two states meet, with the carrier at its band's edge. Tunnelling or a crossing off the line can make a real activation energy far lower, and a repulsive centre's field adds to it. Marcus's is (released − λ)²/4λ, for the mean relaxation energy λ, where the two are within twofold. A capture is inverted if it releases more than the final charge's relaxation energy. Light's energies are vertical ones, between the level and that band's edge. They're given where they lie in the gap and both charges keep the carrier on the defect, and don't show that it glows. A width is at half height, for a Gaussian. It takes one vibration along the line for all those in the cell, and so is narrower than they would give wherever soft and stiff ones both take part. A cross-section is for direct capture by many phonons alone, into one final structure, and is the coefficient over √(3kT/m), with the density-of-states mass. It leaves out capture through excited or hydrogen-like states, other vibrations, Auger capture and light, so a real one can be far larger. The carrier is taken to be in its band, though many oxides trap holes by themselves. A host's atom between the sites, with an empty site beside it, has sometimes just swung aside by about 1 Å, with its bonds whole. A small v is a vacancy.", "band_gap_eV": {"HSE06": 5.59, "DD-r²SCAN": 6.65, "HISS": 6.62, "r²SCAN": 4.91}, "level_above_valence_band_eV": {"HSE06": 0.42, "DD-r²SCAN": 0.9, "HISS": 0.8, "r²SCAN": 0.08}, "distance_between_the_minima_u½Å": {"HSE06": 1.44, "DD-r²SCAN": 1.66, "HISS": 1.88, "r²SCAN": 1.01}, "longest_move_of_an_atom_Å": {"HSE06": 0.14, "DD-r²SCAN": 0.17, "HISS": 0.2, "r²SCAN": 0.09}, "part_of_each_relaxation_energy_from_ions_beyond_the_cell_eV": 0.2, "states": [{"charge": 1, "net_spin_μB": 1, "structure_in_HSE06": "One Zn lies on a 4-fold site of Al, with 4 N at 1.96 to 2.18 Å. One Zr lies on a 4-fold site of Al, with 5 N at 2.03 to 2.93 Å. Those two atoms are 3.08 Å apart.", "relaxation_is_a_rough_one_from_an_extended_curve_in": "r²SCAN", "relaxation_energy_eV": {"HSE06": 0.56, "DD-r²SCAN": 0.67, "HISS": 0.77, "r²SCAN": 0.4}, "phonon_energy_meV": {"HSE06": 39, "DD-r²SCAN": 38, "HISS": 36, "r²SCAN": 42}, "Huang_Rhys_factor": {"HSE06": 11.0, "DD-r²SCAN": 14.0, "HISS": 17.0, "r²SCAN": 6.6}}, {"charge": 0, "net_spin_μB": 0, "structure_in_HSE06": "One Zn lies on a 4-fold site of Al, with 4 N at 2.00 to 2.06 Å. One Zr lies on a 4-fold site of Al, with 4 N at 2.00 to 2.05 Å. Those two atoms are 3.17 Å apart.", "relaxation_energy_eV": {"HSE06": 0.73, "DD-r²SCAN": 0.86, "HISS": 0.98, "r²SCAN": 0.51}, "phonon_energy_meV": {"HSE06": 48, "DD-r²SCAN": 47, "HISS": 46, "r²SCAN": 51}, "Huang_Rhys_factor": {"HSE06": 13.0, "DD-r²SCAN": 16.0, "HISS": 19.0, "r²SCAN": 7.8}}], "electron_capture": {"reaction": "Zn_Al–Zr_Al(+1) + e⁻ → Zn_Al–Zr_Al(0)", "centre": "attractive", "energy_released_eV": {"HSE06": 5.18, "DD-r²SCAN": 5.74, "HISS": 5.82, "r²SCAN": 4.83}, "barrier_on_the_curves_eV": {"HSE06": "over 2.5", "DD-r²SCAN": "over 2.5", "HISS": "over 2.5", "r²SCAN": "over 2.5"}, "Marcus's_barrier_eV": {"HSE06": "over 2.5", "DD-r²SCAN": "over 2.5", "HISS": "over 2.5", "r²SCAN": "over 2.5"}, "emitted_light_eV": {"HSE06": 4.45, "DD-r²SCAN": 4.88, "HISS": 4.84, "r²SCAN": 4.32}, "its_width_at_0_K_eV": {"HSE06": 0.52, "DD-r²SCAN": 0.55, "HISS": 0.56, "r²SCAN": 0.47}, "absorbed_light_that_frees_the_carrier_eV": {"DD-r²SCAN": 6.41, "HISS": 6.59}, "doubts_on_the_cross_section": "In HSE06 the capture releases over three times its relaxation energy, where one vibration gives far too little, and other routes usually take over. An attractive centre often captures much faster through its hydrogen-like states.", "direct_multiphonon_cross_section_at_300_K_cm²": {"HSE06": "under 1e-24", "DD-r²SCAN": "under 1e-24", "HISS": "under 1e-24", "r²SCAN": "under 1e-24"}, "in_HSE06": {"coupling_eV_per_u½Å": 0.01, "coupling_taken_at": "Zn_Al–Zr_Al(0)", "Sommerfeld_factor_at_300_K": 11.0}}, "hole_capture": {"reaction": "Zn_Al–Zr_Al(0) + h⁺ → Zn_Al–Zr_Al(+1)", "centre": "neutral", "energy_released_eV": {"HSE06": 0.42, "DD-r²SCAN": 0.9, "HISS": 0.8, "r²SCAN": 0.08}, "barrier_rests_on_an_extended_curve_in": "DD-r²SCAN", "barrier_on_the_curves_eV": {"HSE06": 0.01, "DD-r²SCAN": 0.03, "HISS": 0.0, "r²SCAN": 0.07}, "Marcus's_barrier_eV": {"HSE06": 0.02, "DD-r²SCAN": 0.01, "HISS": 0.0, "r²SCAN": 0.08}, "emitted_light_eV": {"DD-r²SCAN": 0.23}, "absorbed_light_that_frees_the_carrier_eV": {"HSE06": 1.14, "DD-r²SCAN": 1.77, "HISS": 1.78, "r²SCAN": 0.59}, "doubts_on_the_cross_section": "A value over 2.7e-14 cm² passes what s-wave scattering allows at 300 K, so it only shows that the capture is very fast.", "direct_multiphonon_cross_section_at_300_K_cm²": {"HSE06": 4.8e-14, "DD-r²SCAN": 4.8e-14, "HISS": 1e-13, "r²SCAN": 3.4e-15}, "its_range_among_the_hybrids_in_decades": 0.3, "in_HSE06": {"coupling_eV_per_u½Å": 0.094, "coupling_taken_at": "Zn_Al–Zr_Al(+1)", "Sommerfeld_factor_at_300_K": 1.0, "coefficient_at_300_K_cm³_per_s": 4.5e-07, "cross_section_cm²": {"150 K": 7.3e-14, "450 K": 3.6e-14}, "its_activation_energy_near_300_K_eV": -0.02}}, "agreement_between_methods": {"the_level_lies": {"in the gap's lower half": "HSE06, DD-r²SCAN, HISS and r²SCAN"}, "the_lower_barrier_on_the_curves_is": {"the hole's": "HSE06, DD-r²SCAN, HISS and r²SCAN"}, "the_electron's_capture_is": {"inverted": "HSE06, DD-r²SCAN, HISS and r²SCAN"}, "the_hole's_capture_is": {"not inverted": "HSE06 and r²SCAN", "inverted": "DD-r²SCAN and HISS"}, "range_of_λ_among_the_hybrids_as_percent_of_its_mean": 30}, "atoms_in_HSE06": {"orbital_that_takes_the_carrier": "By Löwdin's projections at x = 0.5 and one k-point, which can make like atoms differ, it has 49% on N7 (mostly p), 7% on N2 (mostly p), 6% on N1 (mostly p) and 6% on Zn1 (mostly d), and 4% on the half of the atoms that is furthest from the defect.", "bonds_and_near_distances_that_change_most_Å_from_+1_to_0": ["N7–Zn1 2.183 → 2.004", "N3–Zn1 1.999 → 2.062", "N7–Al3 1.904 → 1.847", "Al1–N7 1.902 → 1.848", "N7–Al2 1.903 → 1.849", "N1–Zn1 1.958 → 2.009"], "columns": "atom | place at x = 0, in Å from the defect's middle | move to x = 1, in Å | moments at x = 0 and 1, in μB | Bader charges likewise", "nearest_atoms": ["Zn1 | 0.80 0.46 1.23 | 0.00 0.00 0.14 | 0.07 0.00 | 1.11 1.10", "Zr1 | -0.80 -0.46 -1.23 | 0.02 0.01 0.01 | 0.01 0.00 | 2.35 2.34", "N1 | 2.41 -0.52 0.72 | 0.00 0.00 -0.03 | 0.05 0.00 | -2.26 -2.32", "N2 | 0.76 2.35 0.72 | 0.00 -0.01 -0.03 | 0.05 0.00 | -2.26 -2.32", "N3 | -0.89 -0.52 0.81 | -0.02 -0.01 -0.03 | 0.04 0.00 | -2.06 -2.09", "N4 | -2.48 0.52 -1.81 | 0.01 0.00 0.00 | 0.00 0.00 | -2.26 -2.27", "N5 | -0.80 -2.42 -1.80 | 0.00 0.01 -0.01 | 0.00 0.00 | -2.27 -2.27", "N6 | 0.90 0.52 -1.78 | 0.01 0.01 -0.03 | 0.01 0.00 | -2.26 -2.27", "N7 | 0.76 0.44 3.41 | 0.00 0.00 -0.04 | 0.53 0.00 | -1.87 -2.32", "Al1 | 2.37 -0.49 3.82 | -0.06 0.03 0.01 | 0.02 0.00 | 2.48 2.48", "Al2 | 0.75 2.30 3.82 | 0.00 -0.07 0.01 | 0.02 0.00 | 2.48 2.48", "Al3 | -0.85 -0.49 3.82 | 0.06 0.03 0.01 | 0.02 0.00 | 2.48 2.49"]}, "curves_in_HSE06": {"columns": "x | Q in u½Å | the cell's energy in eV above its own minimum, of Zn_Al–Zr_Al(+1) | of Zn_Al–Zr_Al(0). Brackets mark a point that the curve leaves out, as one charge's electrons are changing their state there or before it, and a dash one that wasn't obtained.", "points": ["-2.67 | -3.85 | 2.591 | 5.952", "-1.94 | -2.81 | 1.394 | 4.008", "-1.27 | -1.83 | 0.597 | 2.480", "-0.61 | -0.89 | 0.141 | 1.313", "0.00 | 0.00 | 0.000 | 0.527", "0.25 | 0.36 | 0.023 | 0.302", "0.50 | 0.72 | 0.093 | 0.137", "0.75 | 1.08 | 0.207 | 0.035", "1.00 | 1.44 | 0.361 | 0.000", "1.50 | 2.17 | (0.703) | 0.151", "1.99 | 2.88 | – | 0.620", "2.46 | 3.56 | – | 1.424", "2.93 | 4.23 | – | 2.632"]}, "host_crystal": {"primitive_cell_Å": ["3.1071 0.0000 0.0000", "-1.5536 2.6908 0.0000", "0.0000 0.0000 4.9789"], "supercell_matrix": [[-4, 0, 0], [1, -2, 2], [2, 5, 0]], "nearest_image_Å": 12.4, "means_over_directions_in_r²SCAN": {"optical_permittivity": 4.24, "static_permittivity": 8.23, "mean_longitudinal_optical_phonon_meV": 113}, "masses_of_one_band_and_valley_in_HSE06": {"electron": {"density_of_states": 0.3, "harmonic_mean": 0.3}, "hole": {"density_of_states": 1.6, "harmonic_mean": 0.64}}}, "run_times": ["HSE06 relaxation and search for lower electronic states in our DFT code, 3 runs (160 atoms): 20 to 26 s each on one H100.", "HSE06 in our DFT code: both charges' relaxations, the points of both curves, and the searches for lower electronic states (160 atoms): 111 s on one H100.", "HSE06 relaxation of the perfect supercell, and band edges in the primitive cell, in our DFT code (160 atoms): 16 s on one H200.", "HSE06 electron–phonon couplings with the band edges in our DFT code (160 atoms): 89 s on one H100.", "DD-r²SCAN in our DFT code: both charges' relaxations, the points of both curves, and the searches for lower electronic states (160 atoms): 139 s on one H100.", "DD-r²SCAN relaxation of the perfect supercell, and band edges in the primitive cell, in our DFT code (160 atoms): 17 s on one H200.", "HISS in our DFT code: both charges' relaxations, the points of both curves, and the searches for lower electronic states (160 atoms): 193 s on one H100.", "HISS relaxation of the perfect supercell, and band edges in the primitive cell, in our DFT code (160 atoms): 34 s on one H200.", "r²SCAN in our DFT code: both charges' relaxations, the points of both curves, and the searches for lower electronic states (160 atoms): 471 s on 32 vCPUs (AMD EPYC 9755).", "r²SCAN relaxation of the perfect supercell, and band edges in the primitive cell, in our DFT code (160 atoms): 12 s on one H200."]}